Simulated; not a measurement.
{"formula": "Y2FeAl3", "space_group": "P6_3/mmc", "property": "magnetic ground state among collinear orders", "method": {"name": "r²SCAN", "program": "dft", "known_error": "On metals of V to Ni other than oxides and halides in our tests, it told rightly whether a magnet has a net moment or is an antiferromagnet in 82 of 96, made strong magnets' net moments 14% too large on average, and gave moments to 13 of 22 that have no magnetic order. Its competing phases and elements may have used any of our builds. Put on one zero, their energies agreed within 0.13 meV per atom in nine of ten, but about one magnetic run in fifty ended in another state."}, "notes": ["The moments are spins alone, and a site's is that within a sphere whose radius is about 0.4 of its atom's shortest bond.", "r²SCAN puts the magnetic metals Cr, Fe and Co too low in energy beside many of their compounds, so one that has been made can seem unstable, most of all where that element is among its competing phases.", "Plain r²SCAN's moments in the antiferromagnetic metals that we tested were about right where the measured ones are large, but 1 to 2 μB too high where those are about 2 μB or less. Plain r²SCAN also gives moments, small or large, to many metals that have no magnetic order."], "caution": "Some of these results are doubtful; see the notes after them.", "values": {"magnetic_order": "antiferromagnetic", "kind_of_order_is_decided_in_this_method": true, "net_moment_μB_per_formula_unit": 0.0, "site_moments_μB": {"Y": [0.05, -0.05], "Fe": [2.77, -2.77]}, "list_of_orders": [{"order": "the ground state's order (spins opposed in all of the Fe–Fe pairs at 4.38 Å and 2/3 at 5.54 Å)", "energy_meV_per_magnetic_atom": -61}, {"order": "spins opposed in half of the Fe–Fe pairs at 4.38 Å and 2/3 at 5.54 Å", "energy_meV_per_magnetic_atom": -31}, {"order": "spins opposed in none of the Fe–Fe pairs at 4.38 Å and 2/3 at 5.54 Å", "energy_meV_per_magnetic_atom": -18.3}, {"order": "spins opposed in half of the Fe–Fe pairs at 4.38 Å and none at 5.54 Å", "energy_meV_per_magnetic_atom": -18.1}, {"order": "parallel spins", "energy_meV_per_magnetic_atom": 0}]}, "structure": {"cell": {"a": 5.551, "c": 8.736}, "sites": [["Y", "4f", "1/3", "2/3", 0.0598], ["Fe", "2a", 0, 0, 0], ["Al", "6h", 0.8358, 0.6716, 0.25]], "relaxed_in": "r²SCAN", "starting_structure": "a calculated one from the Alexandria database"}, "ground_state": {"method": "r²SCAN", "program": "dft", "energy_above_hull_meV_per_atom": 12}, "notes_on_the_results": {"notes": ["By their coarse meshes of k-points, the list's energies can be several meV off.", "Spins are opposed in all of the Fe–Fe pairs at 4.37 Å and in 2/3 at 5.55 Å. The spins form alternating (102) layers, 3.2 Å apart.", "This is the lowest state found from seven collinear starts. The list's distances and energies, per Fe, are from rougher runs with fewer k-points, on the structure relaxed from parallel spins. With the two compared states relaxed and with the full k-points, this state lies 59 meV per Fe below parallel spins. The list leaves out further states, from −11.9 up.", "By our own fit to the orders' energies, the couplings compete. So a non-collinear order, which this search leaves out, is likely to be lower."]}}